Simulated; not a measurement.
{"material": "amorphous In₅₂Ga₄₈ oxide", "family": "amorphous oxide semiconductors", "design": {"base": "In", "second": "Ga", "second_percent": 48, "third": null, "third_percent": 0, "fourth": null, "fourth_percent": 0}, "nominal_atomic_percent": {"Ga": 19.2, "In": 20.8, "O": 60.0}, "method": "One cell of this glass, which learned potentials quenched from the melt and DFT then relaxed. One cell's values scatter about the glass's. Springs kept the hot anions from pairing. So fast a quench leaves more disorder than a real glass has, and the composition may really crystallise or unmix. VASP then calculated the cells in r²SCAN+rVV10 at one k-point, without spin. A cell counts as relaxed if no force is over 0.15 eV/Å. A learned potential proposes how the ions follow a strain or a field, and directions in which it slides are pinned. That can leave one cell's modulus a fifth too high. The moduli are Voigt's averages, an upper bound. Neighbours are counted within 1.32 times the cation's usual distance to its three nearest anions, and their means are over the cations. The mean bond length averages each kind of bond's median. The formation energy is from the elements' crystals and molecules, whose runs had their own cutoff and k-meshes, with no correction. The electrons' responses are plain r²SCAN's. The spectrum is of independent electrons on a finer mesh, with the empty bands raised by HSE06's shift. Tauc's line is fitted where α is 30,000 to 200,000 per cm, and no gap is given where it ends well below the cells' lowest transitions. The index is at 633 nm, from ε∞ in a finite field, with that spectrum's dispersion.", "check_against_measurements": {"summary": "Against measurements on dense films and bulk glasses of oxides and oxynitrides, this method's mean error, and its root-mean-square error in a change, were: density 1% low and 5% (45 cases); Young's modulus 18% low and 21% (29 cases); index 1% high and 3% (34 cases); dielectric constant κ 3% low and 37% (76 cases); Tauc gap 13% low and 23% (31 cases, and 1 with no value). Over amorphous materials of all sorts, they were 1% high and 2% for 50 bond lengths, and 1% high and 13% for 53 coordination numbers. No formation energy or thermal conductivity was compared.", "properties": {"density": {"bar": "met", "least_change_taken_as_resolved": "12%"}, "Young's modulus": {"bar": "missed, with an error in a change of 21% (23% among films), against a bar of 11% and 64% for predicting no change", "least_change_taken_as_resolved": "26%"}, "refractive index": {"bar": "missed, with an error in a change of 4.1% among films, against a bar of 3.5% and 19% for predicting no change", "least_change_taken_as_resolved": "7%"}, "dielectric constant κ": {"bar": "missed, with an error in a change of 37% (45% among films), against a bar of 15% and 90% for predicting no change", "least_change_taken_as_resolved": "57%"}, "mean bond length": {"bar": "missed, with an error in a change of 2.7% among films, against a bar of 2% and 22% for predicting no change", "least_change_taken_as_resolved": "4%"}, "mean coordination number": {"bar": "missed, with an error in a change of 13% (15% among films), against a bar of 10% and 69% for predicting no change", "least_change_taken_as_resolved": "17%"}}}, "atoms_in_the_cell": {"Ga": 19, "In": 21, "O": 60}, "density_g_per_cm3": 6.202, "youngs_modulus_gpa": 120.637, "mean_coordination": 5.225, "mean_bond_length_angstrom": 2.062, "formation_energy_ev_per_atom": -1.895, "bulk_modulus_gpa": 115.796, "shear_modulus_gpa": 45.476, "failures": [], "structure_from_the_learned_potential": {"cubic_cell_side_angstrom": 10.815, "positions_angstrom": {"Ga": [[7.042, 3.727, 2.498], [8.836, 1.289, 4.328], [6.669, 7.641, 4.285], [5.543, 10.727, 5.589], [8.623, 10.074, 6.676], [8.906, 9.813, 1.011], [0.691, 8.686, 2.809], [9.222, 4.042, 5.1], [4.796, 4.47, 0.112], [10.679, 2.031, 7.212], [2.85, 9.269, 0.334], [3.747, 3.563, 2.59], [7.825, 5.027, 10.555], [6.219, 2.793, 5.248], [6.785, 1.828, 10.751], [8.317, 7.765, 9.443], [0.211, 8.321, 8.126], [9.858, 0.249, 9.528], [7.165, 5.635, 6.98]], "In": [[2.061, 5.127, 7.555], [1.586, 3.154, 10.04], [3.181, 8.317, 6.044], [3.857, 1.209, 10.685], [5.533, 10.541, 2.676], [4.481, 5.361, 5.502], [4.263, 6.918, 9.213], [10.06, 6.944, 5.478], [9.021, 6.613, 2.204], [0.567, 10.239, 5.354], [4.793, 2.991, 8.063], [5.53, 10.14, 8.55], [3.793, 7.0, 2.431], [1.994, 0.135, 8.339], [0.967, 6.77, 0.064], [3.171, 2.021, 5.212], [0.942, 1.116, 2.147], [0.865, 4.33, 2.778], [10.034, 5.234, 8.401], [9.427, 2.557, 0.755], [6.144, 7.979, 0.836]], "O": [[4.665, 6.346, 0.411], [7.244, 9.581, 1.702], [0.057, 5.875, 1.63], [8.571, 9.515, 9.947], [10.175, 7.171, 9.469], [2.992, 2.034, 8.861], [5.372, 4.135, 1.917], [8.274, 4.754, 1.629], [4.39, 9.01, 1.472], [9.338, 10.417, 4.965], [7.709, 6.114, 8.686], [0.395, 1.657, 9.106], [7.892, 6.898, 0.294], [3.587, 6.631, 7.24], [9.359, 8.401, 7.103], [5.938, 6.963, 2.746], [1.439, 1.157, 6.328], [1.318, 5.131, 9.545], [2.286, 0.193, 0.811], [6.16, 4.089, 6.753], [4.249, 0.444, 4.227], [3.609, 7.03, 4.532], [2.789, 5.157, 2.599], [9.377, 2.386, 5.826], [3.627, 10.173, 9.558], [10.003, 2.055, 3.131], [5.634, 1.359, 9.276], [0.563, 6.623, 7.183], [6.061, 9.352, 4.378], [1.527, 9.251, 6.958], [2.486, 7.828, 9.912], [5.956, 8.259, 9.442], [0.494, 9.754, 9.301], [6.871, 10.303, 6.956], [9.362, 4.198, 10.039], [0.623, 2.985, 1.08], [8.906, 5.319, 6.46], [6.176, 6.655, 5.822], [6.457, 3.781, 10.294], [2.245, 2.596, 3.329], [5.45, 1.042, 1.097], [8.437, 1.482, 9.991], [1.964, 8.029, 1.645], [8.469, 7.222, 4.106], [3.392, 3.213, 0.589], [0.363, 3.809, 7.351], [10.121, 0.37, 0.796], [5.055, 1.71, 6.371], [7.607, 2.195, 1.655], [0.667, 8.13, 4.564], [4.277, 9.879, 6.799], [9.969, 8.5, 1.796], [6.978, 1.221, 4.522], [10.478, 5.069, 4.297], [3.259, 3.874, 6.459], [4.179, 4.735, 9.119], [9.746, 0.381, 7.588], [1.213, 10.361, 3.41], [7.515, 3.882, 4.293], [4.7, 3.536, 4.323]]}}, "structure_relaxed_by_dft": {"cubic_cell_side_angstrom": 10.793, "positions_angstrom": {"Ga": [[7.031, 3.689, 2.501], [8.811, 1.295, 4.303], [6.657, 7.622, 4.28], [5.513, 10.708, 5.59], [8.605, 10.047, 6.647], [8.881, 9.799, 1.019], [0.682, 8.67, 2.796], [9.214, 4.029, 5.094], [4.781, 4.465, 0.104], [10.664, 2.028, 7.2], [2.831, 9.247, 0.32], [3.747, 3.55, 2.575], [7.805, 5.017, 10.516], [6.209, 2.787, 5.245], [6.774, 1.809, 10.745], [8.268, 7.759, 9.424], [0.223, 8.307, 8.12], [9.85, 0.252, 9.518], [7.145, 5.62, 6.973]], "In": [[2.081, 5.124, 7.547], [1.576, 3.153, 10.01], [3.181, 8.313, 6.025], [3.843, 1.203, 10.664], [5.513, 10.528, 2.684], [4.463, 5.352, 5.461], [4.26, 6.916, 9.182], [10.051, 6.929, 5.474], [9.008, 6.564, 2.21], [0.558, 10.221, 5.342], [4.801, 2.976, 8.054], [5.54, 10.113, 8.546], [3.768, 6.99, 2.421], [2.019, 0.121, 8.307], [0.946, 6.764, 0.06], [3.153, 2.019, 5.203], [0.944, 1.129, 2.139], [0.865, 4.31, 2.782], [10.024, 5.229, 8.379], [9.406, 2.583, 0.757], [6.131, 7.953, 0.852]], "O": [[4.647, 6.344, 0.398], [7.206, 9.579, 1.695], [0.065, 5.845, 1.627], [8.548, 9.517, 9.927], [10.133, 7.163, 9.454], [2.993, 2.028, 8.836], [5.376, 4.138, 1.903], [8.283, 4.693, 1.612], [4.375, 8.992, 1.472], [9.306, 10.389, 4.927], [7.666, 6.08, 8.691], [0.397, 1.658, 9.084], [7.878, 6.879, 0.314], [3.595, 6.63, 7.213], [9.334, 8.372, 7.093], [5.926, 6.924, 2.744], [1.439, 1.159, 6.307], [1.324, 5.129, 9.529], [2.26, 0.196, 0.791], [6.143, 4.074, 6.744], [4.202, 0.427, 4.224], [3.589, 7.03, 4.512], [2.787, 5.149, 2.605], [9.331, 2.37, 5.836], [3.642, 10.136, 9.545], [10.005, 2.107, 3.15], [5.63, 1.342, 9.263], [0.582, 6.615, 7.17], [6.037, 9.331, 4.38], [1.525, 9.237, 6.94], [2.467, 7.805, 9.859], [5.994, 8.234, 9.419], [0.519, 9.738, 9.307], [6.857, 10.294, 6.947], [9.355, 4.186, 10.006], [0.631, 2.984, 1.073], [8.892, 5.309, 6.458], [6.154, 6.65, 5.821], [6.438, 3.751, 10.261], [2.237, 2.587, 3.32], [5.415, 1.072, 1.126], [8.427, 1.5, 9.955], [1.952, 8.011, 1.626], [8.461, 7.212, 4.102], [3.38, 3.213, 0.583], [0.377, 3.809, 7.323], [10.094, 0.385, 0.816], [5.042, 1.703, 6.366], [7.607, 2.137, 1.685], [0.673, 8.114, 4.555], [4.25, 9.874, 6.817], [9.939, 8.465, 1.782], [6.945, 1.215, 4.486], [10.464, 5.074, 4.291], [3.241, 3.872, 6.421], [4.171, 4.729, 9.079], [9.753, 0.355, 7.56], [1.191, 10.35, 3.396], [7.502, 3.891, 4.294], [4.699, 3.518, 4.301]]}}, "run_times": ["melt and quench on the learned potential PET-MAD-S 1.6 (with VASP's single points, to correct its pressure), 6 runs (100 atoms): 1,798 to 3,462 s each on 16 vCPUs (AMD EPYC, Intel Xeon).", "r²SCAN+rVV10 relaxation in VASP, 6 runs (100 atoms): 832 to 5,192 s each on 16 vCPUs (AMD EPYC, Intel Xeon).", "r²SCAN response to a field in VASP, 3 runs (100 atoms): 1,247 to 2,251 s each on 16 vCPUs (AMD EPYC, Intel Xeon).", "r²SCAN+rVV10 force constants in VASP, 3 runs (100 atoms): 1,573 to 2,332 s each on 16 vCPUs (AMD EPYC, Intel Xeon).", "r²SCAN+rVV10 elastic constants in VASP, 5 runs (100 atoms): 2,527 to 9,895 s each on 16 vCPUs (AMD EPYC, Intel Xeon).", "HSE06 levels in VASP, 3 runs (100 atoms): 145 to 398 s each on 16 vCPUs (AMD EPYC, Intel Xeon).", "r²SCAN optical spectrum in VASP, 3 runs (100 atoms): 1,537 to 2,402 s each on 16 vCPUs (AMD EPYC, Intel Xeon)."]}